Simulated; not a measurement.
{"formula": "SnO", "space_group": "Pca2_1", "property": "spontaneous polarisation and its reversal", "method": {"name": "r²SCAN+rVV10, by the Berry phase along a path from a relaxed non-polar structure, at 0 K", "program": "The DFT code, with our own scripts for that structure, the path, the branch and the barrier", "known_error": "In our tests on 22 ferroelectric phases, the polarisation at 0 K was typically 28% from the one measured at finite temperature and usually too high, by half or more in all five with barriers under 5 meV per atom. At worst it was 6.6 times the measured one in SrBi₂Ta₂O₉ and 3.5 times in Sn₂P₂S₆, or 1.9 and 2.3 times other published values, which we took up only after seeing those misses. No measurement tests the barrier or the field."}, "notes": ["The polarisation is the change from the reference, a non-polar structure halfway to the reversed crystal, on the one branch that the Berry phase follows over 7 points of a path from there to the crystal, which are interpolated and not relaxed. It is the charge that this route carries, and one that moves other atoms, or turns whole molecules, can give another size or the opposite sign.", "The reference was relaxed with its symmetry held, and is given with its own axes, origin and order of sites.", "The shifts of the crystal's sites run from the reference to the crystal, and are measured from the mean of the O atoms.", "The reference is the top of the path. Another route could be easier.", "The ideal field comes from the path's steepest slope of the energy against the polarisation, with the whole crystal turning over at once. Real crystals switch at far lower fields, by moving the walls between domains, if they don't break down first.", "References were sought only in the crystal's primitive cell. An antipolar order that needs a larger cell wasn't tried, and could lie far lower, even below the crystal.", "Where a cation has a lone pair, as Pb, Bi and Sn can, r²SCAN can greatly overstate the polar distortion, as it did in PbTiO₃ and Sn₂P₂S₆.", "The values leave out spin–orbit coupling.", "The remaining notes are on the crystal's structure and ground state.", "The gap in r²SCAN+rVV10 is typically 20 to 30% too narrow, by our tests."], "caution": "Some of these results are doubtful; see the notes after them.", "structure": {"cell": {"a": 5.343, "b": 5.617, "c": 5.07}, "sites": [["Sn", "4a", 0.0211, 0.2296, 0], ["O", "4a", 0.1267, 0.1008, 0.3729]], "relaxed_in": "r²SCAN+rVV10", "starting_structure": "a calculated one from the Alexandria database"}, "values": {"spontaneous_polarisation_μC_per_cm2": 69.7, "switching_barrier_upper_bound_meV_per_atom": 31.1, "polar_well_depth_upper_bound_meV_per_atom": -20.2, "ideal_switching_field_upper_bound_MV_per_cm": 9.0, "its_components_along_the_axes_μC_per_cm2": {"c": 69.7}, "quanta_between_branches_μC_per_cm2": {"c": 53.4}, "shifts_along_the_polarisation_Å": {"Sn": 0.64, "O": 0.0}, "reference_band_gap_eV": 1.89, "reference_energy_above_the_crystal_meV_per_atom": 31.1, "reference_structure": {"space_group": "Pbcm", "cell": {"a": 5.859, "b": 5.486, "c": 4.41}, "sites": [["Sn", "4d", 0.2262, 0.0174, 0.25], ["O", "4d", 0.1175, 0.3929, 0.25]]}}, "ground_state": {"method": "r²SCAN+rVV10", "program": "dft", "energy_above_hull_meV_per_atom": 59, "magnetic_order": "none"}, "notes_on_the_results": {"notes": ["The path has a gap at every point that was calculated.", "Another reference, in space group P2/c, lies 138 meV per atom above the crystal. Its unrelaxed path's barrier is 282 meV per atom. By that route the polarisation would be 37.1 μC/cm² along −c, since other atoms end in other places, and so more or less charge is carried across the crystal.", "Another reference, in space group P4/nmm, lies 20.2 meV per atom below the crystal, so the crystal is at best metastable, and its polar well's depth is negative by at least that much. It gives no polarisation, since it has no gap, or one under 0.15 eV, in r²SCAN+rVV10 (whose gaps are usually too narrow).", "The search went on to far references, which take a large shear, or a shift of over 1.2 Å for some atom or 0.56 Å as a root mean square. Their paths' values are printed only for comparison, since a real crystal may well not switch by so long a route.", "A far one, in space group Cmcm, lies 383 meV per atom above the crystal. Its unrelaxed path's barrier is 383 meV per atom, and it carries 69.7 μC/cm².", "A far one, in space group Fm-3m, lies 588 meV per atom above the crystal. It gives no polarisation, since it has no gap, or one under 0.15 eV, in r²SCAN+rVV10 (whose gaps are usually too narrow).", "The remaining notes are on the crystal's structure and ground state.", "Another structure of this formula, a measured one (COD 1100021) in space group P4/nmm, lies 20 meV per atom below the crystal."]}, "run_times": {"this_property": ["r²SCAN+rVV10 relaxation, 10 runs (8 atoms): from 5 s (5×5×5 k-mesh, 4 steps) to 19 s (54 k-points, 13 steps) on 4 vCPUs (AMD EPYC), summing to 2.2 min.", "r²SCAN+rVV10 relaxation, 7 runs (8 atoms): from 6 s (288 k-points, 6 steps) to 12 s (120 k-points, 7 steps) on 16 vCPUs (AMD EPYC), summing to 60 s.", "r²SCAN+rVV10 single point with band energies, 15 runs: from 4 s (2 atoms, 9×9×9 k-mesh, bands at 134 k-points) to 11 s (8 atoms, 168 k-points, bands at 17 k-points) on 4 vCPUs (AMD EPYC), summing to 96 s.", "r²SCAN+rVV10 single point with band energies (8 atoms, 168 k-points, bands at 219 k-points): 6 s on 16 vCPUs (AMD EPYC).", "r²SCAN+rVV10 single point with Berry-phase polarisation, 18 runs (8 atoms): from 12 s (288 k-points) to 24 s (576 k-points) on 4 vCPUs (AMD EPYC), summing to 5.7 min.", "r²SCAN+rVV10 single point with Berry-phase polarisation, 6 runs (8 atoms, 576 k-points): 9 to 14 s each on 16 vCPUs (AMD EPYC), summing to 66 s.", "The learned potential PET-OMat, screening of polarisation-switching paths (8 atoms, 2 paths): 12 s on 4 vCPUs (AMD EPYC).", "r²SCAN+rVV10 single point, 2 runs: 4 s (2 atoms, 11×11×11 k-mesh) and 7 s (4 atoms, 512 k-points) on 4 vCPUs (AMD EPYC).", "Together these used 75 vCPU-minutes."]}}